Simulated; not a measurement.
{"formula": "C20H18N2O6", "space_group": "P-1", "property": "orbital make-up of the electronic states", "method": {"name": "r²SCAN+rVV10, with Löwdin's projections of the states", "program": "our DFT code", "known_error": "In our tests on 61 crystals, our DFT code and VASP agreed within 0.05 eV on a centre and 1 point on a share nine times in ten, but another choice of orbitals often changes a share by 10 to 60% of itself, and typically moves a centre by 0.1 eV, or by 0.3 for an early metal's d and 0.7 for a metal's p."}, "notes": ["Our DFT code projects the states on free atoms' orbitals, made orthogonal by Löwdin's method, and our own script averages over energy, so counts and shares are approximate.", "A shell's centre is the mean energy of the middle 80% of its filled states, over all its element's atoms, and its marks are the means around their 10% and 90% points. Its count includes its share of the bonds, so a formally empty shell has one too.", "Energies are from the valence-band top, and states are counted down to −12 eV. A shell may have gaps between its marks, so its centre is a mean and needn't be a level. Weight in a distant band can pull a mark far out, and the centre too.", "The shares of the highest filled and the lowest empty state are means over any states that are degenerate with them. Those within 0.3 eV can differ, since a flatter band nearby can outweigh that state.", "The rest of the states lies in shells that aren't named, such as most elements' outer s, or in no orbital, as between the atoms."], "caution": "Some of these results are doubtful; see the notes after them.", "values": {"filled_shells": {"C 2p": {"electrons_per_atom": 2.5, "centre_eV": -6.38, "lower_mark_eV": -10.0, "upper_mark_eV": -3.0}, "H 1s": {"electrons_per_atom": 0.7, "centre_eV": -6.54, "lower_mark_eV": -10.3, "upper_mark_eV": -3.9}, "O 2p": {"electrons_per_atom": 4.2, "centre_eV": -5.61, "lower_mark_eV": -8.8, "upper_mark_eV": -3.0}, "N 2p": {"electrons_per_atom": 3.1, "centre_eV": -5.51, "lower_mark_eV": -8.9, "upper_mark_eV": -0.8}}, "shares_within_0.3_eV_of_the_valence_band_top_percent": {"C 2p": 46, "N 2p": 37, "H 1s": 9, "O 2p": 6, "the rest": 2}, "shares_within_0.3_eV_of_the_conduction_band_bottom_percent": {"C 2p": 64, "O 2p": 26, "N 2p": 7, "H 1s": 2, "the rest": 2}, "shares_of_the_highest_filled_state_percent": {"N 2p": 45, "C 2p": 40, "H 1s": 11, "O 2p": 2, "the rest": 2}, "shares_of_the_lowest_empty_state_percent": {"C 2p": 67, "O 2p": 29, "N 2p": 1, "the rest": 2}}, "structure": {"cell": {"a": 6.979, "b": 7.538, "c": 8.032, "alpha": 76.2, "beta": 83.35, "gamma": 84.87}, "sites": [["C", "2i", 0.0253, 0.1005, 0.1288], ["C", "2i", 0.0384, 0.0761, 0.8283], ["C", "2i", 0.0627, 0.172, 0.9536], ["C", "2i", 0.0945, 0.1921, 0.6597], ["C", "2i", 0.1398, 0.3485, 0.8629], ["C", "2i", 0.3211, 0.5611, 0.269], ["C", "2i", 0.3502, 0.7731, 0.4572], ["C", "2i", 0.4216, 0.8696, 0.1455], ["C", "2i", 0.4478, 0.833, 0.9803], ["C", "2i", 0.4765, 0.0404, 0.1607], ["H", "2i", 0.044, 0.1752, 0.2249], ["H", "2i", 0.2514, 0.4832, 0.3886], ["H", "2i", 0.2331, 0.5607, 0.1653], ["H", "2i", 0.2816, 0.6622, 0.5508], ["H", "2i", 0.2727, 0.9014, 0.4726], ["H", "2i", 0.4088, 0.7043, 0.9609], ["H", "2i", 0.4622, 0.4926, 0.2395], ["H", "2i", 0.4573, 0.0761, 0.2847], ["H", "2i", 0.5006, 0.7739, 0.4847], ["O", "2i", 0.1039, 0.1699, 0.5158], ["O", "2i", 0.1517, 0.3564, 0.6875], ["O", "2i", 0.1925, 0.4711, 0.9141], ["N", "2i", 0.3394, 0.7462, 0.2854]], "relaxed_in": "r²SCAN+rVV10", "starting_structure": "a measured one from the Crystallography Open Database"}, "ground_state": {"method": "r²SCAN+rVV10", "program": "our DFT code", "energy_above_hull_meV_per_atom": 222, "magnetic_order": "none"}, "notes_on_the_results": {"notes": ["What a shell has below the lowest energy that is counted, as in the 2s bands of N, O and F, is left out, so its count can be short. That limit may run through a band here, so the marks and centres of H 1s may depend on it.", "The remaining notes are on the crystal's structure and ground state.", "Its volume ends 9% smaller than in the measured structure from which it began. The calculation leaves out thermal and zero-point expansion.", "In r²SCAN+rVV10, a gap as narrow as this crystal's is often half the real one, or less."]}, "run_times": {"this_property": ["Our DFT code, r²SCAN+rVV10 single point with density of states (46 atoms, 80 k-points, 448-point k-mesh for the density of states): 81 s on 16 vCPUs (AMD EPYC)."]}}